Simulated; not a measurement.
{"material": "amorphous Ta₅₇La₃₅Ti₈ oxide", "family": "optical oxide films and glasses", "design": {"base": "Ta", "second": "Ti", "second_percent": 8, "third": "La", "third_percent": 35, "fourth": null, "fourth_percent": 0}, "nominal_atomic_percent": {"La": 11.25, "O": 67.85, "Ta": 18.33, "Ti": 2.57}, "method": "One cell of this glass, which learned potentials quenched from the melt and DFT then relaxed. One cell's values scatter about the glass's. Springs kept the hot anions from pairing. So fast a quench leaves more disorder than a real glass has, and the composition may really crystallise or unmix. VASP then calculated the cells in r²SCAN+rVV10 at one k-point, without spin. A cell counts as relaxed if no force is over 0.15 eV/Å. A learned potential proposes how the ions follow a strain or a field, and directions in which it slides are pinned. That can leave one cell's modulus a fifth too high. The moduli are Voigt's averages, an upper bound. Neighbours are counted within 1.32 times the cation's usual distance to its three nearest anions, and their means are over the cations. The mean bond length averages each kind of bond's median. The formation energy is from the elements' crystals and molecules, whose runs had their own cutoff and k-meshes, with no correction. The electrons' responses are plain r²SCAN's. The spectrum is of independent electrons on a finer mesh, with the empty bands raised by HSE06's shift. Tauc's line is fitted where α is 30,000 to 200,000 per cm, and no gap is given where it ends well below the cells' lowest transitions. The index is at 633 nm, from ε∞ in a finite field, with that spectrum's dispersion.", "check_against_measurements": {"summary": "Against measurements on dense films and bulk glasses of oxides and oxynitrides, this method's mean error, and its root-mean-square error in a change, were: density 1% low and 5% (45 cases); Young's modulus 18% low and 21% (29 cases); index 1% high and 3% (34 cases); dielectric constant κ 3% low and 37% (76 cases); Tauc gap 13% low and 23% (31 cases, and 1 with no value). Over amorphous materials of all sorts, they were 1% high and 2% for 50 bond lengths, and 1% high and 13% for 53 coordination numbers. No formation energy or thermal conductivity was compared.", "properties": {"density": {"bar": "met", "least_change_taken_as_resolved": "12%"}, "Young's modulus": {"bar": "missed, with an error in a change of 21% (23% among films), against a bar of 11% and 64% for predicting no change", "least_change_taken_as_resolved": "26%"}, "refractive index": {"bar": "missed, with an error in a change of 4.1% among films, against a bar of 3.5% and 19% for predicting no change", "least_change_taken_as_resolved": "7%"}, "dielectric constant κ": {"bar": "missed, with an error in a change of 37% (45% among films), against a bar of 15% and 90% for predicting no change", "least_change_taken_as_resolved": "57%"}, "Tauc gap": {"bar": "missed, with an error in a change of 23%, against a bar of 9% and 39% for predicting no change", "least_change_taken_as_resolved": "26%"}, "mean bond length": {"bar": "missed, with an error in a change of 2.7% among films, against a bar of 2% and 22% for predicting no change", "least_change_taken_as_resolved": "4%"}, "mean coordination number": {"bar": "missed, with an error in a change of 13% (15% among films), against a bar of 10% and 69% for predicting no change", "least_change_taken_as_resolved": "17%"}}}, "known_limit": "In the comparison with measurements, five of nine films with much La or Zr had a calculated κ of 1.6 to 1.8 times the measured one, though two of LaLuO₃ had a third too little. So a rise in κ that comes from adding either may not be real.", "atoms_in_the_cell": {"La": 12, "O": 67, "Ta": 18, "Ti": 2}, "density_g_per_cm3": 6.915, "youngs_modulus_gpa": 90.18, "mean_coordination": 6.219, "mean_bond_length_angstrom": 2.201, "formation_energy_ev_per_atom": -3.346, "static_dielectric_constant": 17.577, "refractive_index": 2.044, "tauc_gap_ev": 5.042, "bulk_modulus_gpa": 84.071, "shear_modulus_gpa": 34.128, "electronic_dielectric_constant": 4.035, "hse06_gap_between_levels_at_gamma_ev": 5.098, "failures": [], "structure_from_the_learned_potential": {"cubic_cell_side_angstrom": 11.412, "positions_angstrom": {"La": [[4.342, 8.438, 7.4], [3.363, 11.141, 4.121], [8.281, 6.167, 2.034], [1.339, 5.93, 8.749], [0.474, 5.947, 1.236], [6.188, 5.62, 8.869], [0.826, 2.143, 5.819], [4.875, 5.83, 3.228], [1.186, 2.251, 10.203], [9.884, 0.701, 2.219], [7.727, 8.068, 5.665], [0.8, 9.654, 10.146]], "O": [[8.236, 2.385, 3.205], [0.51, 1.621, 1.202], [3.043, 9.499, 0.092], [5.171, 0.795, 10.661], [10.265, 8.242, 5.555], [2.025, 3.942, 1.59], [5.47, 10.438, 0.734], [7.89, 10.482, 1.637], [2.388, 7.336, 2.221], [6.277, 7.147, 7.26], [1.178, 1.288, 8.054], [8.179, 4.07, 8.608], [5.654, 10.392, 3.495], [8.165, 10.408, 4.783], [8.328, 3.623, 5.673], [2.424, 0.136, 10.211], [10.221, 3.007, 10.094], [9.979, 8.676, 10.196], [6.777, 7.755, 3.434], [4.168, 5.782, 0.741], [9.087, 5.98, 4.559], [2.129, 4.01, 6.78], [3.169, 2.024, 0.365], [4.691, 3.523, 2.114], [9.361, 1.773, 7.782], [7.438, 8.115, 0.897], [4.803, 4.789, 5.401], [0.189, 6.823, 3.671], [2.988, 0.185, 1.923], [3.39, 2.214, 8.904], [2.577, 9.936, 8.134], [7.273, 1.35, 9.547], [8.257, 4.812, 0.058], [5.114, 3.584, 10.411], [1.695, 9.266, 4.502], [11.003, 4.342, 5.272], [10.311, 6.148, 7.336], [5.677, 1.463, 4.18], [5.971, 3.205, 7.765], [6.469, 1.554, 1.383], [1.881, 7.195, 10.912], [8.727, 1.179, 0.16], [10.596, 2.196, 4.041], [4.625, 7.535, 9.998], [7.903, 10.225, 10.534], [10.552, 10.301, 0.718], [10.919, 5.618, 10.322], [10.618, 10.232, 3.342], [6.859, 4.537, 3.095], [10.793, 0.297, 9.801], [4.795, 8.121, 1.702], [2.914, 0.657, 6.136], [2.059, 1.712, 3.788], [9.999, 7.578, 1.232], [10.069, 4.566, 2.455], [8.441, 6.485, 9.372], [4.849, 0.371, 8.102], [3.553, 6.219, 7.709], [1.308, 6.6, 5.974], [11.402, 11.244, 5.887], [0.31, 8.015, 8.541], [8.774, 8.77, 7.639], [2.607, 5.412, 4.078], [3.706, 7.461, 5.113], [2.388, 4.388, 10.424], [5.77, 9.916, 6.083], [7.119, 1.122, 6.44]], "Ta": [[11.272, 9.735, 4.922], [6.62, 11.259, 5.131], [2.025, 7.299, 4.052], [6.303, 2.65, 2.839], [6.326, 9.153, 2.146], [9.772, 7.631, 8.588], [2.852, 0.388, 7.977], [5.239, 1.981, 9.048], [9.36, 1.404, 9.713], [9.151, 9.143, 0.428], [10.779, 6.227, 5.459], [3.732, 3.952, 0.294], [9.505, 3.695, 4.026], [3.705, 11.321, 0.224], [3.172, 5.336, 6.015], [7.846, 2.747, 7.193], [3.636, 7.615, 0.131], [7.002, 0.218, 11.369]], "Ti": [[1.997, 2.116, 2.013], [9.252, 4.815, 10.062]]}}, "structure_relaxed_by_dft": {"cubic_cell_side_angstrom": 11.352, "positions_angstrom": {"La": [[4.353, 8.432, 7.42], [3.375, 11.083, 4.131], [8.251, 6.143, 2.015], [1.333, 5.903, 8.679], [0.487, 5.891, 1.218], [6.152, 5.604, 8.878], [0.777, 2.132, 5.807], [4.866, 5.812, 3.205], [1.164, 2.251, 10.176], [9.848, 0.688, 2.207], [7.677, 7.991, 5.626], [0.802, 9.593, 10.115]], "O": [[8.166, 2.28, 3.225], [0.516, 1.617, 1.197], [3.01, 9.464, 0.119], [5.144, 0.781, 10.573], [10.209, 8.163, 5.57], [2.038, 3.929, 1.581], [5.445, 10.374, 0.72], [7.873, 10.414, 1.623], [2.395, 7.312, 2.185], [6.249, 7.106, 7.245], [1.148, 1.327, 8.025], [8.14, 4.055, 8.572], [5.646, 10.333, 3.48], [8.164, 10.311, 4.763], [8.227, 3.635, 5.614], [2.404, 0.146, 10.159], [10.183, 2.994, 10.032], [9.917, 8.621, 10.131], [6.746, 7.692, 3.403], [4.2, 5.762, 0.699], [9.036, 5.949, 4.508], [2.097, 4.006, 6.759], [3.185, 2.007, 0.381], [4.671, 3.525, 2.112], [9.357, 1.808, 7.702], [7.403, 8.056, 0.854], [4.808, 4.739, 5.356], [0.198, 6.766, 3.651], [2.963, 0.186, 1.948], [3.361, 2.215, 8.858], [2.537, 9.869, 8.124], [7.228, 1.356, 9.453], [8.174, 4.788, 0.053], [5.12, 3.562, 10.347], [1.664, 9.228, 4.505], [10.897, 4.285, 5.261], [10.251, 6.079, 7.319], [5.594, 1.435, 4.204], [5.924, 3.226, 7.698], [6.395, 1.502, 1.402], [1.864, 7.168, 10.828], [8.678, 1.212, 0.141], [10.537, 2.184, 3.983], [4.625, 7.562, 9.945], [7.855, 10.173, 10.457], [10.537, 10.255, 0.689], [10.873, 5.568, 10.299], [10.548, 10.121, 3.29], [6.887, 4.479, 3.086], [10.744, 0.284, 9.73], [4.769, 8.082, 1.702], [2.842, 0.631, 6.112], [2.059, 1.727, 3.798], [9.975, 7.543, 1.225], [10.012, 4.52, 2.406], [8.4, 6.462, 9.322], [4.803, 0.356, 8.038], [3.541, 6.2, 7.678], [1.305, 6.547, 5.943], [11.249, 11.203, 5.861], [0.309, 7.989, 8.468], [8.692, 8.764, 7.596], [2.622, 5.391, 4.044], [3.698, 7.424, 5.095], [2.378, 4.376, 10.372], [5.75, 9.847, 6.053], [7.102, 1.103, 6.431]], "Ta": [[11.164, 9.683, 4.909], [6.618, 11.188, 5.11], [2.022, 7.287, 4.025], [6.252, 2.612, 2.861], [6.306, 9.109, 2.12], [9.715, 7.613, 8.512], [2.816, 0.387, 7.961], [5.214, 1.99, 8.976], [9.316, 1.395, 9.623], [9.113, 9.098, 0.425], [10.728, 6.177, 5.436], [3.73, 3.934, 0.291], [9.409, 3.671, 3.981], [3.691, 11.275, 0.241], [3.177, 5.303, 5.978], [7.8, 2.751, 7.145], [3.611, 7.594, 0.137], [6.967, 0.24, 11.283]], "Ti": [[1.996, 2.108, 2.029], [9.201, 4.795, 10.019]]}}, "run_times": ["melt and quench on the learned potential PET-MAD-S 1.6 (with VASP's single points, to correct its pressure), 6 runs (99 to 103 atoms): 5,740 to 8,713 s each on 4 vCPUs (AMD EPYC, Intel Xeon).", "r²SCAN+rVV10 relaxation in VASP, 6 runs (99 to 103 atoms): 682 to 5,360 s each on 16 vCPUs (AMD EPYC, Intel Xeon).", "r²SCAN response to a field in VASP, 4 runs (99 to 103 atoms): 2,038 to 3,332 s each on 16 vCPUs (AMD EPYC, Intel Xeon).", "r²SCAN+rVV10 force constants in VASP, 4 runs (99 to 103 atoms): 922 to 2,161 s each on 16 vCPUs (AMD EPYC).", "r²SCAN+rVV10 elastic constants in VASP, 6 runs (99 to 103 atoms): 2,062 to 4,241 s each on 16 vCPUs (AMD EPYC).", "HSE06 levels in VASP, 4 runs (99 to 103 atoms): 428 to 599 s each on 16 vCPUs (AMD EPYC, Intel Xeon).", "r²SCAN optical spectrum in VASP, 4 runs (99 to 103 atoms): 873 to 2,032 s each on 16 vCPUs (AMD EPYC, Intel Xeon).", "r²SCAN response to a field in VASP (again, by damped steps, as the Born charges had missed their sum rule) (99 atoms): 2,439 s on 16 vCPUs (Intel Xeon)."]}